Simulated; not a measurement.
{"formula": "Sc2MgIn", "space_group": "Cmcm", "property": "magnetic ground state among collinear orders", "method": {"name": "r²SCAN", "program": "our DFT code", "known_error": "On metals with no moment on V to Ni or in an f shell in our tests, it told rightly whether a magnet has a net moment or is an antiferromagnet in 4 of 7, gave moments to 7 of 18 that have no magnetic order, and made weak magnets' moments several times too large. Its competing phases and elements may have used any of our builds. Put on one zero, their energies agreed within 0.13 meV per atom in nine of ten, but about one magnetic run in fifty ended in another state."}, "notes": ["The moments are spins alone, and a site's is that within a sphere whose radius is about 0.4 of its atom's shortest bond."], "caution": "Some of these results are doubtful; see the notes after them.", "values": {"magnetic_order": "antiferromagnetic", "kind_of_order_is_decided_in_this_method": true, "net_moment_μB_per_formula_unit": 0.0, "site_moments_μB": {"Sc": [0.23, -0.23]}, "list_of_orders": [{"order": "the ground state's order (spins opposed in half of the Sc–Sc pairs at 3.35 Å, half at 4.00 Å, half at 5.21 Å and all at 5.25 Å)", "energy_meV_per_magnetic_atom": -6.3}, {"order": "spins opposed in all of the Sc–Sc pairs at 3.35 Å, none at 4.00 Å, none at 5.21 Å and all at 5.25 Å", "energy_meV_per_magnetic_atom": -3.4}, {"order": "spins opposed in none of the Sc–Sc pairs at 3.35 Å, all at 4.00 Å, all at 5.21 Å and all at 5.25 Å", "energy_meV_per_magnetic_atom": -1.8}, {"order": "spins opposed in half of the Sc–Sc pairs at 3.35 Å, half at 4.00 Å, half at 5.21 Å and none at 5.25 Å", "energy_meV_per_magnetic_atom": -1.6}, {"order": "parallel spins", "energy_meV_per_magnetic_atom": 0}]}, "structure": {"cell": {"a": 6.696, "b": 10.475, "c": 5.117}, "sites": [["Sc", "8g", 0.2443, 0.104, 0.25], ["Mg", "4c", 0, 0.36, 0.25], ["In", "4c", 0, 0.8455, 0.25]], "relaxed_in": "r²SCAN", "starting_structure": "a calculated one from the Open Quantum Materials Database"}, "ground_state": {"method": "r²SCAN", "program": "our DFT code", "energy_above_hull_meV_per_atom": 0}, "notes_on_the_results": {"notes": ["By their coarse meshes of k-points, the list's energies can be several meV off.", "An estimate puts this formula's other structure higher. It rests on a stored DFT result in VASP's r²SCAN, shifted by a fit to the scale of our DFT code's r²SCAN. Only the shift depends on a structure that a learned potential relaxed.", "Spins are parallel out to 3.27 Å, and opposed in half of the Sc–Sc pairs at 3.36 Å and in none at 3.42 Å. DFT often gives a metal weak moments that the real one lacks, so this one's may not be real.", "This is the lowest state found from 14 collinear starts. The list's distances and energies, per Sc, are from rougher runs with fewer k-points, on the structure relaxed from parallel spins. With the two compared states relaxed and with the full k-points, this state lies 5.6 meV per Sc below parallel spins. The list leaves out the state without moments, which lies at +2.2.", "In its magnetic order, a distortion strains the crystal by up to 0.7% and shifts atoms by up to 0.02 Å, which is averaged out in the structure that is given."]}}